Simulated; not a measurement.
{"formula": "RbHoO2", "space_group": "R-3m", "property": "lattice thermal conductivity", "of": {"temperature_K": 300}, "method": {"name": "the phonons' Boltzmann equation with three-phonon, four-phonon and isotope scattering, and wave-like tunnelling between branches, on forces from r²SCAN", "program": "Our DFT code, phono3py 4.13 and FourPhonon 1.3, with our own scripts for the force constants", "known_error": "In our test of r²SCAN near 300 K on 44 crystals that are bonded in three dimensions, it lay typically 13% above single crystals' measured values and 50% above polycrystals', and one in ten was off by a factor of 2."}, "notes": ["The conductivity is a mean over directions, for the perfect lattice as it is at 0 K, whether or not that survives to this temperature.", "The force constants were fitted to the forces in 108 randomly displaced supercells, with Born charges found by perturbation theory in our DFT code with r²SCAN.", "The strongest bonds set the cubic forces' share, which says little of a loosely held atom.", "The carriers' medians are weighted by the heat that each mode carries, and that of the free path needn't be the product of the other two. These medians follow whichever modes still carry the heat, so more scattering can raise them.", "The carriers' speed along a direction is only its part that way, and the figures that name no direction are of the mean.", "Branches are counted from the lowest at each wavevector.", "The phonons' mesh has 3,969 wavevectors, and a listed mode's share of the heat is that of all its equivalent wavevectors together. The modes nearest Γ also stand for the longer waves that the mesh misses, so their shares, and those of the lowest frequencies, depend on the mesh.", "Tunnelling between branches is in the conductivity, and is left out of the shares of the heat and of the medians.", "The grains' walls are taken to scatter every phonon. The values by axis within one grain include tunnelling.", "The 4f levels of Ho, which scatter phonons and hold heat in a real crystal, are left out.", "Wavevectors q are in the reciprocal axes of the conventional cell.", "Our tests of these vibrations against measurement had no crystal with a partly filled 4f shell in the core.", "The remaining notes are on the crystal's structure and ground state.", "Ho is calculated as trivalent, with its 4f electrons held in the core, so their moment and levels are left out. Its PAW file is pslibrary's, regenerated with an added f projector that was set by agreement with VASP.", "The gap in r²SCAN is usually too narrow, but the 4f levels that are left out, above all Pr's and Tb's, can really lie inside a wide gap, and make the real one narrower still."], "values": {"conductivity_W_per_m_K": 8.5, "conductivity_by_axis_W_per_m_K": {"a": 10, "b": 10, "c": 4.7}, "isotopically_pure_conductivity_W_per_m_K": 8.6, "conductivity_in_100_nm_grains_W_per_m_K": 6.4, "conductivity_by_axis_within_one_100_nm_grain_W_per_m_K": {"a": 7.9, "b": 7.9, "c": 3.3}, "frequency_below_which_heat_is_carried_in_100_nm_grains_cm-1": {"50%": 94, "90%": 174}, "percent_of_heat_by_the_lowest_three_branches_in_100_nm_grains": 51, "lattice_thermal_diffusivity_mm2_per_s": 4.0, "isochoric_heat_capacity_MJ_per_m3_K": 2.15, "heat_carriers": {"median_free_path_nm": 20, "median_speed_km_per_s": 2.4, "median_lifetime_ps": 9.0, "percent_of_heat_capacity_that_carries_half_the_heat": 3.9}, "heat_carriers_along_the_best_direction": {"median_speed_km_per_s": 1.9, "median_lifetime_ps": 8.7, "percent_of_heat_capacity_that_carries_half_the_heat": 2.8}, "heat_carriers_along_the_worst_direction": {"median_speed_km_per_s": 1.6, "median_lifetime_ps": 12, "percent_of_heat_capacity_that_carries_half_the_heat": 0.92}, "frequency_below_which_heat_is_carried_cm-1": {"50%": 84, "90%": 156}, "percent_of_heat_by_frequency_cm-1": {"0 to 50": 26, "50 to 100": 38, "100 to 150": 25, "150 to 200": 6, "200 to 250": 0, "250 to 300": 2, "over 300": 4}, "percent_of_heat_by_branch": {"1": 15, "2": 21, "3": 22, "4": 12, "5": 17, "6": 7, "7 to 12": 6}, "modes_that_carry_the_most_heat": [{"branch": 3, "at": "q = (1/21, 0, 0)", "equivalent_wavevectors": 6, "frequency_cm-1": 29, "speed_km_per_s": 5.3, "lifetime_ps": 72, "percent_of_heat": 4.1}, {"branch": 2, "at": "q = (1/21, 0, 0)", "equivalent_wavevectors": 6, "frequency_cm-1": 17, "speed_km_per_s": 3.2, "lifetime_ps": 110, "percent_of_heat": 2.3}, {"branch": 1, "at": "q = (1/21, 0, 1/3)", "equivalent_wavevectors": 6, "frequency_cm-1": 20, "speed_km_per_s": 2.7, "lifetime_ps": 140, "percent_of_heat": 1.9}, {"branch": 2, "at": "q = (1/21, 0, 1/3)", "equivalent_wavevectors": 6, "frequency_cm-1": 24, "speed_km_per_s": 3.1, "lifetime_ps": 59, "percent_of_heat": 1.1}, {"branch": 2, "at": "q = (0, 1/21, 1/3)", "equivalent_wavevectors": 6, "frequency_cm-1": 24, "speed_km_per_s": 3.1, "lifetime_ps": 57, "percent_of_heat": 1.0}, {"branch": 3, "at": "q = (0, 1/21, 1/3)", "equivalent_wavevectors": 6, "frequency_cm-1": 35, "speed_km_per_s": 4.4, "lifetime_ps": 27, "percent_of_heat": 1.0}, {"branch": 3, "at": "q = (1/21, 1/21, 1/3)", "equivalent_wavevectors": 12, "frequency_cm-1": 52, "speed_km_per_s": 4.6, "lifetime_ps": 14, "percent_of_heat": 0.9}, {"branch": 3, "at": "q = (1/21, 1/21, 0)", "equivalent_wavevectors": 6, "frequency_cm-1": 48, "speed_km_per_s": 4.8, "lifetime_ps": 23, "percent_of_heat": 0.8}], "heat_capacity_weighted_anharmonic_linewidth_percent_of_frequency": 1.8, "cubic_forces_at_classical_thermal_displacements_percent_of_harmonic": 18, "four_phonon_percent_of_heat_carrying_phonons_scattering": 13, "tunnelling_percent_of_conductivity": 2}, "structure": {"cell": {"a": 3.456, "c": 19.498}, "sites": [["Rb", "3a", 0, 0, 0], ["Ho", "3b", 0, 0, 0.5], ["O", "6c", 0, 0, 0.225]], "relaxed_in": "r²SCAN", "starting_structure": "a measured one from the Crystallography Open Database"}, "ground_state": {"method": "r²SCAN", "program": "our DFT code", "energy_above_hull_meV_per_atom": 0, "magnetic_order_without_4f_moments": "none"}, "notes_on_the_results": {"notes": ["The conductivity would be 22% higher without four-phonon scattering, and 7% lower in the relaxation-time approximation.", "Our own correction for the longest sound waves, which phono3py's mesh samples poorly, gives 6% of the conductivity.", "By the fitted force constants, the lowest optical mode at Γ is 70 cm⁻¹, moving the atoms mostly perpendicular to c, with 69% of its kinetic energy on Rb and 29% on Ho; and the lowest mode of the waves that double the cell, at q = (0, 0, 3/2), is 42 cm⁻¹, moving the atoms mostly perpendicular to c, with 88% of its kinetic energy on Ho and 12% on O. A mode can be low because its atoms are heavy, so these shares needn't show which atom is held most loosely.", "A separate calculation of its harmonic spectrum, by frozen waves, found no imaginary mode at its own wavevectors."]}, "run_times": {"this_property": ["Drawing of randomly displaced supercells: 1 s on 4 vCPUs (AMD EPYC).", "Our DFT code, r²SCAN single point, 110 runs: from 6 s (20 atoms, 2×2×2 k-mesh) to 25 s (32 atoms, 12 k-points) on 4 vCPUs, summing to 22 min.", "Our DFT code, r²SCAN single point, 2 runs (32 atoms, 18 k-points): 11 s each on 16 vCPUs (AMD EPYC).", "Our DFT code, r²SCAN DFPT permittivity and Born charges with their ground state (4 atoms, 196 k-points, 256-point k-mesh for the field's response in a reduced basis, 672-point k-mesh for the sum of the electric susceptibility): 86 s on 4 vCPUs (AMD EPYC).", "phono3py and FourPhonon, phonon Boltzmann transport with three-phonon scattering and randomly sampled four-phonon processes, after a fit of force constants to given forces (4 atoms, 3,969 three-phonon q-points): 3.5 min on 16 vCPUs (AMD EPYC).", "Together these used 2.6 vCPU-hours."]}}